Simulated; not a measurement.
{"formula": "BiMgIO6", "space_group": "P312", "property": "electric field gradients and quadrupole couplings", "method": {"name": "r²SCAN", "program": "dft", "known_error": "In our tests on 74 crystals, 83 quadrupole couplings of various elements lay typically 10% from the measured ones, and within 25% four times in five, though small ones can be far off."}, "notes": ["The gradients are for atoms at rest. Vzz is the tensor's principal value of largest size. A coupling is the size of eQVzz/h, for the isotope's tabulated quadrupole moment Q (Stone, IAEA, INDC(NDS)-0833, 2021, and for Bi arXiv:2503.19488). The gradients are calculated with harder PAW data than usual, which can change the gradients at elements other than Bi by about a tenth.", "Spin–orbit coupling is left out, which can move the gradients at and beside Bi and I. In our tests it moved some heavy elements' by next to nothing, and Bi's in Bi₂Se₃ by over half.", "The remaining notes are on the crystal's structure and ground state.", "With spin–orbit coupling a gap in r²SCAN is usually too narrow, so it needn't be nearer the real one than the gap without."], "structure": {"cell": {"a": 5.225, "c": 4.936}, "sites": [["Bi", "1a", 0, 0, 0], ["Mg", "1d", "1/3", "2/3", 0.5], ["I", "1f", "2/3", "1/3", 0.5], ["O", "6l", 0.3796, 0.0252, 0.7151]], "relaxed_in": "r²SCAN", "starting_structure": "a calculated one from the Alexandria database"}, "values": {"sites": {"Bi": {"Vzz_1e21_V_per_m2": -9.73, "asymmetry": 0.0, "Vzz_axis": "along c", "isotope": "209Bi", "quadrupole_coupling_size_MHz": 99.3, "highest_NQR_line_MHz": 16.6}, "Mg": {"Vzz_1e21_V_per_m2": 0.89, "asymmetry": 0.0, "isotope": "25Mg", "quadrupole_coupling_size_MHz": 4.26, "highest_NQR_line_MHz": 1.28}, "I": {"Vzz_1e21_V_per_m2": 1.25, "asymmetry": 0.0, "isotope": "127I", "quadrupole_coupling_size_MHz": 20.7, "highest_NQR_line_MHz": 6.22}, "O": {"Vzz_1e21_V_per_m2": 14.7, "asymmetry": 0.35, "isotope": "17O", "quadrupole_coupling_size_MHz": 9.07, "highest_NQR_line_MHz": 2.66}}}, "ground_state": {"method": "r²SCAN", "program": "dft", "energy_above_hull_meV_per_atom": 0, "magnetic_order": "none"}, "notes_on_the_results": {"notes": ["By Löwdin's projections, Bi's p orbital along the axis of Vzz holds 0.50 electrons, and the two across it 0.46 each on average. These counts move charge from anions to cations, so they compare only between sites with like neighbours, and to about 0.03 electron. In our tests an imbalance of under 0.2 electron followed the gradient poorly.", "The remaining notes are on the crystal's structure and ground state.", "Without spin–orbit coupling, a wide gap in r²SCAN of an oxide of Bi is typically within about 10% of the measured edge of absorption."]}, "run_times": {"this_property": ["r²SCAN single point with electric field gradients (9 atoms, 392 k-points, 800 eV cutoff): 22 s on 4 vCPUs (AMD EPYC).", "r²SCAN single point (9 atoms, 392 k-points): 21 s on 4 vCPUs (Intel Xeon).", "Together these used 2.9 vCPU-minutes."]}}